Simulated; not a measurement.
{"formula": "Tb3CuSnS7", "space_group": "P6_3", "property": "point defect", "of": {"defect": "S vacancy", "site": ["S", "6c", 0.0829, 0.5615, 0.2555]}, "method": {"name": "HSE06 supercell at one k-point, with the atoms held where r²SCAN left them after a search in PBEsol, and corrected for its size", "program": "VASP 6.6.1, with our DFT code for the band gap and the permittivities, and pydefect 0.10.1 for the correction", "known_error": "Seven anion vacancies' levels were 0.5 eV from measured ones on average."}, "notes": ["Only the nearest neighbours are listed, so longer bonds may be left out.", "The remaining notes are on the crystal's structure and ground state.", "Tb is calculated as trivalent, with its 4f electrons held in the core, so their moment and levels are left out. Its PAW file is pslibrary's, regenerated with an added f projector that was set by agreement with VASP.", "r²SCAN puts Cu's and Ag's filled d levels too high, so such a compound's gap is typically 0.6 to 1.1 eV too narrow, and can close.", "The ground state's values with spin–orbit coupling are our DFT code's without it, plus the changes that VASP finds in r²SCAN, since our DFT code can't add it with our PAW files that hold 4f electrons in the core."], "caution": "Some of these results are doubtful; see the notes after them.", "values": {"host_band_gap_eV": 2.56, "stable_charges": [2, 0], "further_charges_may_be_stable": true, "transition_levels": [{"charges": "+2/0", "above_valence_band_eV": 0.86, "below_conduction_band_eV": 1.7}]}, "structure": {"cell": {"a": 9.756, "c": 6.251}, "sites": [["Tb", "6c", 0.1522, 0.3601, 0], ["Cu", "2a", 0, 0, 0.1122], ["Sn", "2b", "1/3", "2/3", 0.4342], ["S", "2b", "1/3", "2/3", 0.815], ["S", "6c", 0.0829, 0.5615, 0.2555], ["S", "6c", 0.1152, 0.2604, 0.5802]], "relaxed_in": "r²SCAN", "starting_structure": "a calculated one from the Materials Project"}, "ground_state": {"method": "r²SCAN", "program": "our DFT code", "energy_above_hull_meV_per_atom": 1, "magnetic_order_without_4f_moments": "none"}, "notes_on_the_results": {"notes": ["Charges from +2 to 0 were calculated, in a supercell of 48 atoms whose images lie 9.8 Å apart. There, at one mean-value k-point, away from Γ, VASP relaxed eight defect structures with PBEsol, and then, with r²SCAN, the best at each charge that the defect held. A relaxation stops, often at its first step in the second functional, once it is predicted to gain under 4 meV more in the first or 8 meV in the second, and that gain is counted. One that runs out of steps may have up to 50 meV left. The size correction (after Kumagai and Oba) uses a static permittivity of 14.5 to 15.6 by axis. Of three sites it is on the one that is lowest at a charge of +2, by 0.59 and 0.90 eV in PBEsol. Its other charges were started only there, and on another site its levels may differ.", "VASP then ran HSE06 on three of the defect's structures and on the perfect cell, with the atoms held. Those are the states that were stable in r²SCAN or might become so, and the hybrid hasn't tested any other charge. The valence-band top is the perfect cell's highest level, moved by r²SCAN's step from its k-point to the true top, and the gap of 2.6 eV is HSE06's by our DFT code. These values leave out spin–orbit coupling, which hardly changes the ground state's gap. The 4f electrons of Tb are held in the core, so any band edge, level or trapping that they would bring is left out.", "As the Fermi level rises through the gap, the defect's charge seems to go from +2 to 0. (+2/0) lies 0.86 eV above the valence-band top and 1.70 eV below the conduction-band bottom. It takes more than one electron at once (negative U), and there the charge +1 lies 0.39 eV higher. No negative state was found to be stable in the gap.", "Counting from the valence-band top, the study from r²SCAN's energies, in the same gap, has (+2/0) at 0.75 eV.", "At a charge of +2, one Sn atom nearby moves 1.0 Å away from the site, and then has 4 S at 2.35 to 2.53 Å. At a charge of 0, its nearest Sn (at first 2.40 Å away) moves about 0.55 Å inwards, and its 2 nearest Tb (at first 2.86 to 2.90 Å away) move about 0.1 Å outwards.", "No run was made at a negative charge, since the search stops where PBEsol shows no level of the defect's own for more electrons, so such a state isn't ruled out.", "The study in r²SCAN has these doubts, which the hybrid hasn't tested. A separate search, for the crystal's doping limits, found this defect lower, with a formation energy at the valence-band top of 5.42 eV at a charge of −2, though perhaps on another site. So a stable charge or a level may be missing or wrong here.", "HSE06 often makes so wide a gap too narrow, by a few tenths of an eV or, in the widest, by over 2 eV, so levels may lie further from one edge or both than is given, and one just inside the true gap may be missed."]}, "run_times": {"this_property": ["Our DFT code, r²SCAN single point (24 atoms, 36 k-points): 23 s on 4 vCPUs (AMD EPYC).", "Our DFT code, HSE06 single point with band energies (24 atoms, 36 k-points, bands at 1 k-point): 4.8 min on 16 vCPUs (AMD EPYC).", "Our DFT code, r²SCAN single point with band energies (24 atoms, 45 k-points, bands at 4 k-points): 35 s on 4 vCPUs (AMD EPYC).", "Our DFT code, r²SCAN DFPT Γ-point phonons, permittivity and Born charges with their ground state (24 atoms, 45 k-points, 288-point k-mesh for the field's response in a reduced basis): 32 min on 16 vCPUs (AMD EPYC).", "pydefect, finite-size charge corrections, 10 runs: 2 to 3 s each on 4 vCPUs, summing to 27 s.", "Its runs, timed or not, include those on the perfect crystal, and the semilocal search for the defect's structures."]}}